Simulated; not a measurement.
{"formula": "Sr2Ca3Ag2", "space_group": "C2/m", "property": "optical response and colour of a metal", "method": {"name": "r²SCAN", "program": "dft", "known_error": "In our tests on 21 metals, its reflectance near 633 nm missed the measured one by 4 percentage points in the median, but by 19 to 28 in copper, TiN and AuAl₂, and in an earlier test by 38 in VN."}, "notes": ["The spectrum is that of independent particles, without local fields or spin–orbit coupling. The free electrons' damping isn't calculated, but taken as 0.1 eV. The transitions between bands are smeared by 0.1 eV, and their lifetimes, which would smooth peaks and dips, are left out.", "A reflectance is a flat surface's at normal incidence, and the colour is that of its mirror reflection in daylight. They and ε are means over polarisations. The film is free-standing and has that mean ε, and the sunlight is AM1.5G. The sphere is far smaller than the wavelength, and a value for a range is a mean over photon energy.", "r²SCAN puts the filled d bands of Ag too high, so any transitions from them begin too low, in a true metal by some tenths of an eV.", "The lowest plasmon is taken as the first energy at which ε₁ rises through zero with an ε₂ under 2, or under 5 if that zero is sharp. The strongest peak of energy loss can lie far higher."], "values": {"unscreened_plasma_energy_of_free_electrons_eV": 3.41, "least_unscreened_plasma_energy_over_polarisations_eV": 3.28, "polarisation_of_plasmon_and_onset": "none, as they are those of the mean ε", "lowest_plasmon_eV": 4.19, "interband_onset_eV": null, "width_of_clear_window_above_plasmon_eV": 0.0, "reflectance_percent": {"450 nm": 63, "550 nm": 75, "633 nm": 75, "650 nm": 75}, "permittivity_at_633_nm": {"ε1": -9.8, "ε2": 5.9}, "interband_ε2": {"0.5 eV": 87, "0.75 eV": 38, "1 eV": 21, "1.25 eV": 15, "1.5 eV": 12, "2 eV": 5.4, "3 eV": 2.1, "5 eV": 2.1}, "plasmonic_quality_−ε1/ε2_at_633_nm": 1.7, "colour_CIELAB": {"L*": 89, "a*": -3, "b*": 8, "C*": 9}, "sunlight_absorbed_by_an_opaque_piece_percent": 26, "daylight_through_a_10_nm_film_percent": 58, "width_of_hyperbolic_range_eV": 0.0, "absorption_of_a_small_sphere_in_water_um2_per_um3": {"400 to 700 nm": 70, "700 to 1350 nm": 5.7}, "mean_interband_ε2_from_800_to_2500_nm": 29}, "structure": {"cell": {"a": 13.303, "b": 4.312, "c": 9.798, "beta": 115.07}, "sites": [["Sr", "4i", 0.3414, 0, 0.1994], ["Ca", "2a", 0, 0, 0], ["Ca", "4i", 0.1244, 0, 0.4332], ["Ag", "4i", 0.3401, 0, 0.7732]], "relaxed_in": "r²SCAN", "starting_structure": "a calculated one from the Alexandria database"}, "ground_state": {"method": "r²SCAN", "program": "dft", "energy_above_hull_meV_per_atom": 18, "magnetic_order": "none"}, "notes_on_the_results": {"notes": ["The free electrons' plasma energy is 3.41 eV (3.6 at 31° from a, 3.3 at 57° from c and 3.3 along b). With the transitions between bands, the lowest plasmon lies at 4.19 eV, where the mean ε₁ rises through zero and ε₂, with the free electrons' part, is 1.6.", "Up to 8 eV, the mean ε₂ of the transitions between bands has a local peak of 3.2 at 5.5 eV. It is already over 1 at 0.3 eV, the lowest energy that is looked at, so no onset is given. It is over 1 at the plasmon, so no clear window, in which it would stay under 1, opens there.", "Between 0.5 and 5 eV, a small sphere of it in water absorbs with its most prominent peak at 2.92 eV, where its cross-section for each volume is 132 μm² per μm³ and ε is −3.4 + 1.8i for the polarisation that absorbs most. The sphere's plasmon needs ε₁ near −3.5 and a small ε₂.", "From 5.86 eV to 6.21 eV, ε₁ is negative for one polarisation and positive for another, and that is the widest of several such stretches. But to count as hyperbolic it has to be larger in size than ε₂ in both, and no such range is 0.05 eV wide. Within that stretch it comes nearest at 6.04 eV, where ε is −0.49 + 2.4i along b and 0.24 + 2.5i at 44° from c."]}, "run_times": {"this_property": ["r²SCAN single point with independent-particle optics (7 atoms, 240 k-points, 120-point k-mesh for the optics, 138 bands, k·p interpolation between the k-points): 2.5 min on 4 vCPUs (AMD EPYC)."]}}